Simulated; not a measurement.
{"formula": "La3SbN2", "space_group": "Pmmn", "property": "surface energy and band edges", "of": {"face": "(0 1 1)", "termination": "Sb, with 2 La at 0.82 Å beneath it as cut"}, "method": {"name": "r²SCAN on a slab, with HSE06 for the band edges that are marked so", "program": "dft", "known_error": "In our tests on ten faces, ionisation energies were on average 0.4 eV off in HSE06 and 0.8 in r²SCAN, and up to 1.1 and 1.7 too low (MgO), and seven faces' affinities 0.3 and 0.4 eV off on average, and up to 0.9 and 1.2; the surface energy is untested."}, "notes": ["The band edges are the crystal's own, and leave out the face's states in the gap.", "The slab is bare and stoichiometric. A learned potential (PET-OMat) chose its cut and starting positions, from which r²SCAN relaxed it, with its middle held. A reconstruction may have been missed.", "The values leave out spin–orbit coupling."], "caution": "The crystal's structure or ground state is in some doubt; see the notes after the results.", "structure": {"origin_choice": 2, "cell": {"a": 4.385, "b": 12.608, "c": 5.341}, "sites": [["La", "2a", 0.25, 0.25, 0.2226], ["La", "4e", 0.25, 0.0258, 0.7498], ["Sb", "2b", 0.25, 0.75, 0.3077], ["N", "4e", 0.25, 0.0588, 0.1826]], "relaxed_in": "r²SCAN", "starting_structure": "a calculated one from the Alexandria database", "slab": {"atoms": 60, "thickness_A": 24.6, "surface_cell": {"a": 4.39, "b": 13.69, "gamma": 90.0}}}, "values": {"surface_energy_J_per_m2": 0.93, "ionisation_energy_eV": 2.5, "electron_affinity_eV": 2.36, "ionisation_energy_hse06_eV": 2.53, "electron_affinity_hse06_eV": 2.32, "gap_at_face_eV": 0.03, "filled_surface_states_above_valence_top_eV": 0.11, "tensile_surface_stress_averaged_over_directions_N_per_m": 1.0, "outer_atoms_move_out_from_slab_middle_A": {"Sb": -0.34}}, "ground_state": {"method": "r²SCAN", "program": "dft", "energy_above_hull_meV_per_atom": 13, "magnetic_order": "none"}, "notes_on_the_results": {"notes": ["The cut breaks 13.3 La–Sb (3.58 to 3.59 Å) and 6.7 La–N (2.35 to 3.06 Å) bonds per nm², besides 13.3 La–La (3.51 to 3.99 Å) contacts, for the two new faces together.", "The remaining notes are on the crystal's structure and ground state.", "In r²SCAN, a gap as narrow as this crystal's is often half the real one, or less."]}, "run_times": {"this_property": ["The learned potential PET-OMat, first guess at the structure, which DFT may not use (12 atoms): 8 s on 4 vCPUs (Intel Xeon).", "The learned potential PET-OMat, screening and relaxations of candidate slabs, 3 runs (at most 128 atoms): from 49 s (1 face) to 4.2 min (12 faces) on 16 vCPUs (AMD EPYC), summing to 6.3 min.", "r²SCAN relaxation in a fixed cell, 8 runs (cell with vacuum): from 14 s (12 atoms, 63 k-points, 2 steps) to 86 s (24 atoms, 63 k-points, 7 steps) on 16 vCPUs, summing to 6.0 min.", "r²SCAN single point, 11 runs: from 18 s (36 atoms, 8 k-points, cell with vacuum) to 62 s (24 atoms, 143 k-points, cell with vacuum) on 16 vCPUs, summing to 6.0 min.", "r²SCAN single point, 4 runs: from 18 s (12 atoms, 20 k-points, cell with vacuum) to 31 s (24 atoms, 10 k-points, cell with vacuum) on 4 vCPUs (Intel Xeon), summing to 1.7 min.", "HSE06 single point (12 atoms, 64 k-points): 18 s on 16 vCPUs (AMD EPYC).", "HSE06 single point with band energies, 2 runs (12 atoms, 64 k-points, bands at 4 k-points): 47 to 74 s each on 16 vCPUs (Intel Xeon).", "r²SCAN single point with band energies, 2 runs (12 atoms, bands at 1 k-point): 14 s (72 k-points) and 16 s (64 k-points) on 4 vCPUs.", "r²SCAN single point with band energies, 2 runs (cell with vacuum): 80 s (24 atoms, 143 k-points, bands at 33 k-points) and 86 s (60 atoms, 21 k-points, bands at 21 k-points) on 16 vCPUs (AMD EPYC).", "HSE06 single point, 3 runs (cell with vacuum): from 26 s (12 atoms, 20 k-points) to 2.2 min (36 atoms, 8 k-points) on 16 vCPUs (AMD EPYC), summing to 3.9 min.", "Together these used 7.4 vCPU-hours.", "These runs were for 3 cuts of its faces together."]}}